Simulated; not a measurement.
{"formula": "LiCr3O8", "space_group": "C2/m", "property": "band gap", "method": {"name": "HSE06, without phonons or spin–orbit coupling", "program": "dft", "known_error": "In our tests on 44 magnetic insulators of 3d metals, HSE06 missed the measured gap, mostly an edge of absorption, by 0.7 eV on average, and was usually too wide."}, "notes": ["Whether the gap is direct is judged in the zone of the magnetic cell, which is twice as large as the crystal's primitive cell and folds its bands.", "Excitations within a partly filled d shell can absorb light far below this gap.", "The remaining notes are on the crystal's structure and ground state.", "r²SCAN+U can choose the wrong magnetic order, or give one to a crystal that really has none."], "values": {"band_gap_eV": 3.16, "gap_type": "indirect", "least_direct_gap_eV": 3.22, "sizes_of_the_largest_moments_within_atomic_spheres_μB": {"Cr": 2.38}}, "structure": {"cell": {"a": 8.289, "b": 5.452, "c": 6.216, "beta": 91.16}, "sites": [["Li", "2a", 0, 0, 0], ["Cr", "2c", 0, 0, 0.5], ["Cr", "4i", 0.3567, 0, 0.2573], ["O", "4i", 0.2319, 0, 0.4574], ["O", "4i", 0.2575, 0, 0.0375], ["O", "8j", 0.0274, 0.2461, 0.7302]], "relaxed_in": "r²SCAN+U (U = 1 eV on Cr)", "starting_structure": "a calculated one from the Alexandria database"}, "ground_state": {"method": "r²SCAN+U", "program": "dft", "energy_above_hull_meV_per_atom": 0, "band_gap_eV": 1.91, "magnetic_order": "antiferromagnetic"}, "run_times": {"this_property": ["HSE06 single point with band energies (24 atoms, 32 k-points, bands at 2 k-points, spin-polarised): 65 s on 16 vCPUs (AMD EPYC)."]}}